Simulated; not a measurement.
{"formula": "Sc2IrAu", "space_group": "P4/mmm", "property": "Mössbauer parameters", "of": {"nucleus": "193Ir"}, "method": {"name": "r²SCAN", "program": "dft", "known_error": "These runs use's own PAW data, which differ from the ground state's."}, "notes": ["Spin–orbit coupling is left out, which can move the gradients at and beside Ir and Au. In our tests it moved some heavy elements' by next to nothing, and Bi's in Bi₂Se₃ by over half."], "caution": "The crystal's structure or ground state is in some doubt; see the notes after the results.", "structure": {"cell": {"a": 4.721, "c": 3.213}, "sites": [["Sc", "2e", 0, 0.5, 0.5], ["Ir", "1a", 0, 0, 0], ["Au", "1c", 0.5, 0.5, 0]], "relaxed_in": "r²SCAN", "starting_structure": "a calculated one from the Alexandria database"}, "values": {"sites": {"Ir": {"isomer_shift_mm_per_s": 1.4, "quadrupole_splitting_mm_per_s": -1.33, "Vzz_1e21_V_per_m2": -8.61, "asymmetry": 0, "Vzz_axis": "along c"}}}, "ground_state": {"method": "r²SCAN", "program": "dft", "energy_above_hull_meV_per_atom": 54, "magnetic_order": "none"}, "notes_on_the_results": {"notes": ["The parameters are for atoms at rest. Velocities are for the γ ray of 73 keV. The splitting has the sign of eQVzz, for the ground level's tabulated quadrupole moment Q of +751 mb (Stone, IAEA, INDC(NDS)-0833, 2021).", "By Löwdin's projections in the DFT code, Ir's d orbitals hold 8.17 electrons, and dxy + dx²−y² − (dxz + dyz)/2 − dz² is +0.10, with z along the axis of Vzz. These counts move charge from anions to cations, so they compare only between sites with like neighbours, and to about 0.03 electron. A positive imbalance makes Vzz more positive, but uneven p orbitals, which aren't counted, often outweigh it.", "The isomer shift is against Ir metal, from the density at the nucleus by a straight line that is fitted to the measured shifts of 7 sites. So few sites make the known error itself unsure, and five of them are complex ions, which we calculated in salts of our own choice.", "The remaining notes are on the crystal's structure and ground state.", "Another structure of this formula, one from Alexandria in space group P4/mmm too but with its atoms arranged differently, lies 39 meV per atom below the crystal."]}, "run_times": {"this_property": ["r²SCAN single point with electric field gradients (4 atoms, 13,872 k-points): 2.1 min on 4 vCPUs (Intel Xeon).", "r²SCAN single point with electric field gradients on a coarser k-mesh as a check (4 atoms, 5,184 k-points): 48 s on 4 vCPUs (Intel Xeon).", "r²SCAN single point (4 atoms, 2,744 k-points): 14 s on 4 vCPUs (AMD EPYC).", "Together these used 13 vCPU-minutes."]}}